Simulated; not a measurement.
{"title": "A matched pair for the selective deposition of Ru: RuO₄, with Si(nPr)Cl₃ as the inhibitor, on Cu(111) and on SiOCH", "precursor": "RuO₄ [ruthenium tetroxide]", "inhibitor": "Si(nPr)Cl₃ [trichloro(propyl)silane]", "co-reactant": "H₂ [hydrogen]", "series": ["Selective deposition: RuO₄ [ruthenium tetroxide], after each inhibitor, on two surfaces. The first is bare Cu(111), and the second is methylated amorphous SiO₂ (a model of SiOCH), with 2.8 Si–CH₃ and 1.4 OH per nm²"], "method": "Plane-wave PAW DFT, on periodic slabs. Learned potentials quenched any glass and proposed the poses and paths, and r²SCAN+rVV10 refined the lowest, so it gives the structures, bond lengths and charges. The other functionals' energies are single points on those structures, with hybrids only where the slab has a gap. A lower pose or path may exist, and only a few sorts of first reaction were searched. On a layer those were up to three sorts at what is left of the surface, and one attack on the inhibitor.", "known_errors": "Such calculations failed our test of whether they predict a measured selectivity. A kinetic rule, which we fixed beforehand, turned their energies into a call of growth on one surface, on the other, or with no selectivity. It was right for 22 of 50 published cases (44%), where always saying “no selectivity” is right for 25. Of the 25 selective cases it got 6 and had 3 backwards, and it called 9 of the other 25 selective. Where all the functionals agreed it was right for 19 of 38. On 24 further cases it got 11, as does that same guess. This tests the slabs, the energies and that rule together, and says nothing of any one energy's accuracy. The simpler comparisons of rates that are given here weren't tested themselves, and neither they nor the methods' agreement should be read as a forecast of whether or where a film grows. Each surface is one small, ideal patch, which is taken to stay as it is. A rate is that of the most reactive site that was found, however scarce, so a face with few such sites can seem as reactive as one with many. Steps, grain boundaries, dirt, later reactions, the precursor's decomposition in the gas and the growth of nuclei are left out, so a ratio of first steps' rates isn't a film's selectivity. This method's transition states missed our check against measurements: r²SCAN+rVV10 put 18 of 19, mostly of small molecules on silicon and metals, lower against the gas than experiments do, and was off by 0.38 eV on average (76% of their mean size, or 3.7 decades in a rate at 250 °C), and rev-vdW-DF2 by 0.30 eV (59%). A second check judged r²SCAN+rVV10's mean errors by pass marks that we fixed beforehand. Its measurements are mostly of small molecules, and its desorptions mostly of weakly bound ones, near 200 K. The 55 free-energy barriers to desorption from metals were 22% off, mostly too high, which passes, but is no better than guessing one value for all (rev-vdW-DF2 was 30% off, mostly too low, and misses). Without Au and Ag r²SCAN+rVV10's error is 32%, which would miss. The 31 on bare oxides and graphite were 18% off, which passes (rev-vdW-DF2 was 29% off, and misses). The 20 prefactors of desorption were 1.5 decades off, mostly too high, which only just passes, but is no better than guessing one value for all. The 16 free-energy barriers to a first reaction on metals were 26% off, mostly too low, which misses (rev-vdW-DF2 was 26% off, mostly too low, and misses). The 14 free-energy barriers to a layer's decomposition on metals were 51% off, mostly too high, which misses, and is no better than guessing one value for all (rev-vdW-DF2 was 50% off, and misses). The worst was four times too high, in a perfect layer that left its fragments no free site, and 3 more layers gave no value. The 10 chances that a precursor reacts at a collision were 4.2 decades off, too high in 8, which misses, and is no better than guessing one value for all (rev-vdW-DF2 was 4.0 decades off, too high in 8, and misses). About half of those references are our estimates from the dose that saturates a face, whereas the calculation is for its best site. The 12 chances that H₂ or CH₄ reacts at a collision with a metal were 1.6 decades off, too high in 12, which passes (rev-vdW-DF2 was 1.0 decades off, too high in 10, and passes). The 43 full layers' densities were 27% off, which misses. On metals the outcome was right for 42 of 43 molecules that react on heating, and 18 of 27 that leave whole, which misses. Another 5 of its slowest cases hadn't ended. No rate was checked for a precursor of Mo, Ru or Hf, on a native oxide, or for any precursor on a layer. The SiOCH slab may not be in its lowest form. ", "definitions": "Energies are electronic ones, in eV, with no zero-point term. A binding energy, a top and a reaction energy count from the surface and the molecule apart, and are negative where they lie lower. A reaction's top is its highest saddle, or what stands in for one, and its products may lie higher still. Its barrier is that top above the whole molecule's bound state, as it's given. No barrier was searched between that state and the gas or a path's start, so the desorption barrier is taken as the binding's size. A reaction's values are those of the site where its path was followed, and its product may lie lower at another. A table of the fastest reaction's rates takes each method's own fastest at each temperature. But on a layer each reaction's way in from the gas was followed too, and gives the top where it's the harder step. A layer's loss counts from the intact layer, with any co-reactant apart. It's that of one of the better-held molecules, so a weaker one may go sooner, and the last ones later. A method that has no value for it is given r²SCAN+rVV10's in the fates. Those and the uptakes are a freshly dosed layer's, before any co-reactant. A star marks what is bound to the surface, and ·H a molecule or ligand that has taken up a hydrogen.", "rates": {"about": "Rates are by transition-state theory, from each named method's energies on r²SCAN+rVV10's structures, with a value for each temperature. The spread is the range of the methods' logarithms. rev-vdW-DF2 and optB88-vdW are close kin, so their agreement shows little. Gases are ideal, with their translation, rigid rotation, symmetry number and spin. Calculated vibrations are r²SCAN+rVV10's harmonic ones, of the whole molecule and of the surface's light atoms that it engages. A small imaginary one counts as real, and any under 50 cm⁻¹ is raised to that. Vibrations from the clean face are r²SCAN+rVV10's harmonic ones for the same sort of state without the inhibitor, so they leave out any entropy that crowding takes. Estimated vibrations come from a rule of ours, which turns a gas's rigid motions into soft vibrations and is fitted to calculated ones, so their prefactors are only typical ones. On 919 calculated states, most of them outside that fit, it misses the free energy's thermal part by 12% on average (about 13-fold in a rate at 280 °C), and by far more with bulky ligands, so it's shifted to match a like calculated state where there is one. Every site is taken to cover 0.2 nm², to match the calculated one, to ignore its neighbours and to trap each molecule that strikes it while it's empty. Desorption follows from that by detailed balance. “At once” marks a constant over kT/h, about 10¹³ s⁻¹, where this theory fails and no spread is given. A reaction's rate is how fast an unreacted site is converted for good, if that were its only reaction. A product can fall back until its by-product leaves, or until a further step uses it up, which is assumed to take a second. Only the time that a site spends unreacted is counted, unless a reaction's note says otherwise, so a rate can exceed that step's. A layer's group that leaves as a molecule counts as lost only once it's in the gas. The rate includes the wait for a molecule, so it can't exceed the collisions, and methods that all reach that limit may still differ on the barrier. Tunnelling, other conformers and a weakly bound molecule's free gliding are left out, so the spread isn't the whole error. These are single steps on an ideal face, and not rates of growth.", "celsius": [150, 250, 350], "pressures_Pa": {"precursor": 10, "inhibitor": 100, "co-reactant": 100}}, "surfaces": {"Cu(111)": {"is": "bare Cu(111)", "work_function_eV": {"r²SCAN+rVV10": 4.93}}, "SiOCH": {"is": "methylated amorphous SiO₂ (a model of SiOCH), with 2.8 Si–CH₃ and 1.4 OH per nm²", "note": "This is one patch of 1.5 nm² of one glass, whose sites differ from each other and from other patches'. It has strained small rings, and hollows about 5 Å deep. Its methyls are all on top, where a real low-k film also has them inside, and often pores.", "slab's_band_edges_from_the_vacuum_eV": {"r²SCAN+rVV10": {"highest_filled": -7.73, "lowest_empty": -1.43}, "HSE06-D3(BJ)": {"highest_filled": -8.57, "lowest_empty": -1.24}}}}, "precursor_on_the_clean_surfaces": {"Cu(111)": {"cell": "0.88 nm², 64 atoms before the gas, 4×4 k-points and 540 eV", "whole_molecule": {"held_by": "9 bonds between its O and the face's Cu and 1 bond between its Ru and the face's Cu", "shortest_distances_Å": {"its O to the face's Cu": 1.97, "its Ru to the face's Cu": 2.66}, "its_most_stretched_bond": "Ru–O, by 14%", "bader_charge_of_the_bound_molecule_e": -1.94, "binding_energy_eV": {"r²SCAN+rVV10": -3.62, "rev-vdW-DF2": -2.58, "optB88-vdW": -2.7, "spread": "1.04 eV (29%)"}, "vibrations": "calculated", "desorption": {"log10_prefactor_per_second_at_250_C": 16.9, "log10_rate_constant_per_second": {"r²SCAN+rVV10": [-25.5, -17.4, -11.9], "rev-vdW-DF2": [-13.1, -7.3, -3.5], "optB88-vdW": [-14.5, -8.4, -4.4], "spread": [12.4, 10.1, 8.4]}}}, "fastest_reaction_by_r²SCAN+rVV10_at_250_C": {"equation": "RuO₄ → RuO₃* + O*", "doubts": ["Some of these results are doubtful; see the notes after them."], "sort": "scission of its Ru–O bond", "lengths_at_its_top_Å": {"Ru–O, parting": 2.71}, "bader_charge_of_the_gas's_atoms_at_its_end_e": -2.28, "reaction_energy_eV": {"r²SCAN+rVV10": -3.31, "rev-vdW-DF2": -2.19, "optB88-vdW": -2.28, "spread": "1.12 eV (34%)"}, "vibrations": "calculated", "log10_prefactor_per_second_at_250_C": 13.0, "notes_on_the_results": {"doubts": ["By r²SCAN+rVV10 at 250 °C its product mostly falls back, so its rate rests on the assumed further step, and would be higher if that is quicker, as when its parts move apart on the metal or one of them desorbs.", "One of its bonds parts where no saddle was located, so its saddle is that of another stage.", "Its reaction energy is that of a lower form of the product, to which no way was calculated."]}}}, "SiOCH": {"cell": "1.45 nm², 109 atoms before the gas, 1×1 k-points and 540 eV", "doubts": ["Some of these results are doubtful; see the notes after them."], "whole_molecule": {"held_by": "1 hydrogen bond between its O and the face's H", "shortest_distances_Å": {"its O to the face's H": 2.04}, "bader_charge_of_the_bound_molecule_e": -0.03, "binding_energy_eV": {"r²SCAN+rVV10": -0.6, "rev-vdW-DF2": -0.48, "optB88-vdW": -0.69, "HSE06-D3(BJ)": -0.7, "ωB97M-V": -0.58, "spread": "0.22 eV (37%)"}, "vibrations": "calculated", "desorption": {"log10_prefactor_per_second_at_250_C": 15.4, "log10_rate_constant_per_second": {"r²SCAN+rVV10": [9.5, 10.7, 11.4], "rev-vdW-DF2": [11.0, 11.9, 12.5], "optB88-vdW": [8.5, 9.8, 10.7], "HSE06-D3(BJ)": [8.4, 9.8, 10.6], "ωB97M-V": [9.8, 10.9, 11.6], "spread": [2.6, 2.1, 1.9]}}}, "fastest_reaction_by_r²SCAN+rVV10_at_250_C": {"equation": "C–H* + RuO₄ → C–(RuO₄·H)*", "doubts": ["Some of these results are doubtful; see the notes after them."], "sort": "addition of the face's C–H to two of its oxo ligands", "lengths_at_its_top_Å": {"C–H, parting": 1.49, "H–O, forming": 1.12, "O–C, forming": 2.27}, "bader_charge_of_the_gas's_atoms_at_its_end_e": -1.21, "reaction_energy_eV": {"r²SCAN+rVV10": -1.36, "rev-vdW-DF2": -1.07, "optB88-vdW": -1.23, "HSE06-D3(BJ)": -2.16, "ωB97M-V": -2.54, "spread": "1.47 eV (108%)"}, "vibrations": "calculated", "log10_prefactor_per_second_at_250_C": 11.5, "notes_on_the_results": {"doubts": ["Its reaction energy is that of a lower form of the product, to which no way was calculated."]}}, "other_reactions": [{"equation": "O–H* + RuO₄ → O–RuO₃(OH)*", "r²SCAN+rVV10": {"reaction_energy_eV": 0.54}, "notes_on_the_results": {"doubts": ["At 250 °C its product mostly falls back."]}}], "notes_on_the_results": {"doubts": ["The search for poses also met a reacted state at about -1.7 eV in r²SCAN+rVV10, below the bound molecule and every product on the surface that is given. No path to it is given, so the molecule may be held more firmly than these values and rates suggest."]}}}, "inhibitor_on_the_clean_surfaces": {"Cu(111)": {"cell": "0.88 nm², 64 atoms before the gas, 4×4 k-points and 510 eV", "whole_molecule": {"held_by": "no bond or hydrogen bond, going by distances", "shortest_distances_Å": {"its Cl to the face's Cu": 2.97}, "bader_charge_of_the_bound_molecule_e": -0.06, "binding_energy_eV": {"r²SCAN+rVV10": -0.75, "rev-vdW-DF2": -0.57, "optB88-vdW": -0.75, "spread": "0.18 eV (24%)"}, "vibrations": "calculated", "desorption": {"log10_prefactor_per_second_at_250_C": 17.1, "log10_rate_constant_per_second": {"r²SCAN+rVV10": [9.1, 10.7, 11.7], "rev-vdW-DF2": [11.3, 12.5, "at once"], "optB88-vdW": [9.2, 10.7, 11.8], "spread": [2.2, 1.8, null]}}}, "fastest_reaction_by_r²SCAN+rVV10_at_250_C": {"equation": "Si(nPr)Cl₃ → Si(nPr)Cl₂* + Cl*", "sort": "scission of its Si–Cl bond", "lengths_at_its_top_Å": {"Si–Cl, parting": 2.22}, "bader_charge_of_the_gas's_atoms_at_its_end_e": -0.68, "reaction_energy_eV": {"r²SCAN+rVV10": -1.54, "rev-vdW-DF2": -1.05, "optB88-vdW": -1.13, "spread": "0.49 eV (32%)"}, "vibrations": "calculated", "log10_prefactor_per_second_at_250_C": 12.4}, "other_reactions": [{"equation": "Si(nPr)Cl₃ → SiC₃H₇Cl₂* + Cl*", "r²SCAN+rVV10": {"reaction_energy_eV": -1.48}}]}, "SiOCH": {"cell": "1.45 nm², 109 atoms before the gas, 1×1 k-points and 540 eV", "whole_molecule": {"held_by": "1 hydrogen bond between its Cl and the face's H", "shortest_distances_Å": {"its Cl to the face's H": 2.34}, "bader_charge_of_the_bound_molecule_e": 0.02, "binding_energy_eV": {"r²SCAN+rVV10": -0.64, "rev-vdW-DF2": -0.63, "optB88-vdW": -0.89, "HSE06-D3(BJ)": -0.81, "ωB97M-V": -0.71, "spread": "0.26 eV (41%)"}, "vibrations": "calculated", "desorption": {"log10_prefactor_per_second_at_250_C": 17.4, "log10_rate_constant_per_second": {"r²SCAN+rVV10": [11.1, 12.3, 13.1], "rev-vdW-DF2": [11.2, 12.4, "at once"], "optB88-vdW": [8.1, 9.9, 11.0], "HSE06-D3(BJ)": [9.1, 10.7, 11.7], "ωB97M-V": [10.3, 11.6, 12.5], "spread": [3.1, 2.5, null]}}}, "fastest_reaction_by_r²SCAN+rVV10_at_250_C": {"equation": "O–H* + Si(nPr)Cl₃ → O–Si(nPr)Cl₂* + HCl", "sort": "exchange of its Cl with the face's O–H", "lengths_at_its_top_Å": {"O–H, parting": 0.98, "Si–Cl, parting": 2.23, "H–Cl, forming": 2.16, "Si–O, forming": 1.92}, "reaction_energy_with_the_by_product_in_the_gas_eV": {"r²SCAN+rVV10": -0.58, "rev-vdW-DF2": -0.53, "optB88-vdW": -0.72, "HSE06-D3(BJ)": -0.67, "ωB97M-V": -0.66, "spread": "0.19 eV (33%)"}, "desorption_barrier_of_the_by_product_eV": {"r²SCAN+rVV10": 0.3, "rev-vdW-DF2": 0.28, "optB88-vdW": 0.37, "HSE06-D3(BJ)": 0.32, "ωB97M-V": 0.31, "spread": "0.09 eV (30%)"}, "vibrations": "calculated", "log10_prefactor_per_second_at_250_C": 11.0}}}, "inhibitor_layers": {"Cu(111)": {"form": "a layer of SiC₃H₇Cl₂ and Cl from Si(nPr)Cl₃, held by Si–Cu bonds (Si(nPr)Cl₃ → SiC₃H₇Cl₂* + Cl*)", "molecules_in_the_cell": 3, "molecules_per_nm2": 2.0, "height_Å": 5.7, "bonds_to_the_face_of_its_largest_fragment": {"Si–Cu": {"for_each_molecule": 1.3, "mean_Å": 2.43}, "Cl–Cu": {"for_each_molecule": 1.7, "mean_Å": 2.62}}, "share_of_the_face_hidden_from_above": 0.93, "widest_opening_from_above_Å": 1.0, "widest_opening_with_one_missing_Å": 4.2, "energy_of_adding_the_first_eV": {"r²SCAN+rVV10": -1.51, "rev-vdW-DF2": -1.01, "optB88-vdW": -1.06, "spread": "0.50 eV (33%)"}, "loss_by_heat": {"equation": "C₃H₇Cl₂Si* → C₃H₇* + Cl₂Si*", "doubts": ["Some of these results are doubtful; see the notes after them."], "reaction_energy_eV": {"r²SCAN+rVV10": 1.49, "rev-vdW-DF2": 1.47, "optB88-vdW": 1.52, "spread": "0.05 eV (3%)"}, "vibrations": "estimated", "log10_rate_of_crossing_its_top_per_molecule_per_second": {"r²SCAN+rVV10": [-5.5, -1.9, 0.6], "rev-vdW-DF2": [-4.8, -1.3, 1.1], "optB88-vdW": [-5.3, -1.7, 0.7], "spread": [0.7, 0.6, 0.5]}, "notes_on_the_results": {"doubts": ["By r²SCAN+rVV10 at 250 °C its product mostly falls back, so its rate of crossing is an upper limit on its decomposing by this path.", "Its top has no imaginary vibration among the atoms that were moved, so it's very flat, or needs more of the face to move.", "In C₃H₇Cl₂Si* → C₃H₇* + Cl₂Si* nothing was followed to the gas. Its products lie where the path ended, which may be far above their lowest places. So the molecule may decompose nearly as fast as it crosses that top."]}}}, "SiOCH": {"form": "a layer of SiC₃H₇Cl₂ from Si(nPr)Cl₃, held by Si–O bonds, in place of some of the face's H (Si(nPr)Cl₃ + H* → SiC₃H₇Cl₂* + HCl)", "doubts": ["Some of these results are doubtful; see the notes after them."], "molecules_in_the_cell": 1, "molecules_per_nm2": 0.7, "height_Å": 2.6, "bonds_to_the_face": {"Si–O": {"for_each_molecule": 1.0, "mean_Å": 1.61}}, "share_of_the_face_hidden_from_above": 0.27, "widest_opening_from_above_Å": 8.5, "face's_protons_left_in_the_cell": {"O–H": 1}, "energy_of_adding_the_first_eV": {"r²SCAN+rVV10": -0.67, "rev-vdW-DF2": -0.62, "optB88-vdW": -0.88, "HSE06-D3(BJ)": -0.8, "ωB97M-V": -0.78, "spread": "0.26 eV (39%)"}, "notes_on_the_results": {"doubts": ["By r²SCAN+rVV10 this form wouldn't be taken up in 100 s at 100 Pa and then stay for a second, between 100 and 300 °C, so the layer may not form.", "The layer that we call full hides 27% of the face, not counting the face's own groups, and has an opening 8.5 Å wide. Molecules in another form might fill that."]}}}, "precursor_on_a_full_layer": {"Cu(111)": {"note": "These take the layer as given, though r²SCAN+rVV10 doesn't show it to stay at 350 °C.", "cell": "1.48 nm², with 150 atoms in the slab and its layer, 2×2 k-points and a cutoff of 540 eV", "whole_molecule": {"held_by": "no bond or hydrogen bond, going by distances", "shortest_distances_Å": {"its O to an inhibitor's Cl": 3.18}, "height_of_its_Ru_above_the_undisturbed_layer's_highest_heavy_atom_Å": 0.8, "bader_charge_of_the_bound_molecule_e": -0.34, "binding_energy_eV": {"r²SCAN+rVV10": -0.69, "rev-vdW-DF2": -0.53, "optB88-vdW": -0.68, "spread": "0.16 eV (23%)"}, "vibrations": "estimated", "desorption": {"log10_prefactor_per_second_at_250_C": 15.4, "log10_rate_constant_per_second": {"r²SCAN+rVV10": [8.6, 9.9, 10.8], "rev-vdW-DF2": [10.4, 11.4, 12.0], "optB88-vdW": [8.6, 9.9, 10.8], "spread": [1.8, 1.5, 1.2]}}}, "other_reactions": [{"equation": "[C₃H₆Cl₂Si]H* + RuO₄ → [C₃H₆Cl₂Si]ORuO₂(OH)*, where the inhibitor's group is in square brackets", "doubts": ["Some of these results are doubtful; see the notes after them."], "notes_on_the_results": {"doubts": ["Its saddle wasn't followed down to the reactants and the products."]}}], "notes_on_the_results": {"doubts": ["The whole precursor binds more strongly once it has entered between the inhibitors, which is listed as a reaction."]}}, "SiOCH": "It wasn't calculated, since this layer isn't shown to stay at any of these temperatures, by any of the methods."}, "precursor_on_a_layer_with_one_molecule_missing": {"Cu(111)": {"note": "These take the layer as given, though r²SCAN+rVV10 doesn't show it to stay at 350 °C.", "cell": "1.48 nm², with 136 atoms in the slab and its layer, 2×2 k-points and a cutoff of 540 eV", "not_searched": ["No further reaction was searched, since in the learned potential the precursor reacts freely with the face itself."], "whole_molecule": {"held_by": "bonding of its O to the face's Cu and bonding of its Ru to the face's Cu", "shortest_distances_Å": {"its O to the face's Cu": 1.93}, "height_of_its_Ru_above_the_undisturbed_layer's_highest_heavy_atom_Å": -1.8, "bader_charge_of_the_bound_molecule_e": -1.98, "binding_energy_eV": {"r²SCAN+rVV10": -3.63, "rev-vdW-DF2": -2.57, "optB88-vdW": -2.74, "spread": "1.06 eV (29%)"}, "vibrations": "estimated", "desorption": {"log10_prefactor_per_second_at_250_C": 17.0, "log10_rate_constant_per_second": {"r²SCAN+rVV10": [-26.1, -17.8, -12.2], "rev-vdW-DF2": [-13.5, -7.7, -3.7], "optB88-vdW": [-15.5, -9.2, -5.0], "spread": [12.6, 10.1, 8.5]}}}, "fastest_reaction_by_r²SCAN+rVV10_at_250_C": {"equation": "RuO₄ → RuO₃* + O*", "doubts": ["Some of these results are doubtful; see the notes after them."], "sort": "scission of its Ru–O bond", "lengths_at_its_top_Å": {"Ru–O, parting": 2.59}, "reaction_energy_eV": {"r²SCAN+rVV10": -3.1, "rev-vdW-DF2": -2.06, "optB88-vdW": -2.22, "spread": "1.04 eV (34%)"}, "vibrations": "from the clean face and estimated", "log10_prefactor_per_second_at_250_C": 13.2, "notes_on_the_results": {"doubts": ["By r²SCAN+rVV10 at 250 °C its product mostly falls back, so its rate rests on the assumed further step, and would be higher if that is quicker, as when its parts move apart on the metal or one of them desorbs.", "The search moved inhibitors by up to 1.6 Å across the face, and the energies include that. No barrier to those moves was calculated, so the layer may block more than this shows."]}}}, "SiOCH": "It wasn't calculated, since this layer isn't shown to stay at any of these temperatures, by any of the methods."}, "comparison": {"about": "These are calculated steps on ideal slabs, and no forecast of whether or where a film grows, even where the methods agree. A rule that we built on such steps called 22 of 50 published cases of selective deposition rightly (44%), where always saying “no selectivity” gets 25. What follows comes from the same states as the rates above. The precursor's uptake is how often an empty site gains it for at least a second. Where the bound molecule stays that long, every collision is assumed to count, less any that a calculated saddle before that state turns back. Otherwise it's the collisions times the chance of its likeliest reaction that leaves its central atom there. It has a range where a product can fall back or carry that atom off, or where the whole molecule, if it ignored its neighbours, would fill most sites but leaves within a second, as the further step that uses that state up takes a second or no time. Where r²SCAN+rVV10 has a by-product leave within that second, its calculated exit is the further step, and gives no range. By our own criterion the inhibitor stays where a lone molecule takes the layer's form within 100 s at 100 Pa, and then can't return to the gas within a second. A form that loses an H to a metal, or an acidic one to a bare metallic nitride's N or a metal's adsorbed O (whose hop to the metal is assumed), stays instead unless it's over 0.2 eV uphill in free energy, with that H adsorbed or gone as H₂ at 0.1 Pa, and always where we lack the H's energy. The layer is then taken to be complete, unless heat removes one of its molecules, or takes one over the top of a scission on a metal (other than a β hydrogen's), within a second, which may only thin it, and the precursor then has no rate. Nor has it where a form that wouldn't last crosses such a top, or loses one of two fragments other than H, sooner than it returns to the gas. Otherwise, where no form stays the surface is taken to be clean, though a few molecules may still break there, and where only another form does, whose layer wasn't calculated, the precursor has no rate. A layer is full by our own cut-off on what a further molecule gains, and a missing molecule's site is as it was before the inhibitor came. Further bonds, cross-links and reactions of a molecule's leftover ligands are left out, and only a few sorts of loss were searched. A form that has given off a by-product is assumed not to return, though on a hydroxylated oxide it might, by taking a neighbouring OH's proton.", "the_inhibitor's_fate": {"Cu(111)": {"r²SCAN+rVV10": ["stays", "stays", "may decompose"], "rev-vdW-DF2": ["reacts too slowly to stay", "reacts too slowly to stay", "doesn't stay"], "optB88-vdW": ["reacts too slowly to stay", "reacts too slowly to stay", "doesn't stay"]}, "SiOCH": {"r²SCAN+rVV10": ["reacts too slowly to stay", "reacts too slowly to stay", "reacts too slowly to stay"], "rev-vdW-DF2": ["reacts too slowly to stay", "reacts too slowly to stay", "reacts too slowly to stay"], "optB88-vdW": ["reacts too slowly to stay", "reacts too slowly to stay", "reacts too slowly to stay"], "HSE06-D3(BJ)": ["reacts too slowly to stay", "reacts too slowly to stay", "reacts too slowly to stay"], "ωB97M-V": ["reacts too slowly to stay", "reacts too slowly to stay", "reacts too slowly to stay"]}}, "log10_of_the_precursor's_uptake_on_Cu(111)_over_that_on_SiOCH": {"without the inhibitor": {"r²SCAN+rVV10": [13.2, 11.5, 10.2], "rev-vdW-DF2": [13.8, 11.9, 10.6], "optB88-vdW": [12.0, 10.5, 9.5], "spread": [1.8, 1.4, 1.1]}}, "at_250_C": {"the inhibitor": "By r²SCAN+rVV10, on Cu(111) the inhibitor stays, and on SiOCH it reacts too slowly to stay. On Cu(111) heat breaks up a better-held molecule of the layer in very roughly 10^2 s (C₃H₇Cl₂Si* → C₃H₇* + Cl₂Si*, +1.5 eV), though its fragments lie so high, where its path ended, that they would nearly always rejoin. What that leaves can differ from the calculated gap. On Cu(111) each of its molecules keeps a reactive group on its Si, whose further reactions are left out. On Cu(111) no rate is given for the layer's loss by H₂. By rev-vdW-DF2 and optB88-vdW, on Cu(111) it reacts too slowly to stay.", "without the inhibitor": "By r²SCAN+rVV10, on Cu(111) the precursor binds by 3.6 eV and stays, and is assumed to be taken up at every collision, which is an upper limit, as any barrier on its way in is left out. On SiOCH the precursor is taken up by reacting (C–H* + RuO₄ → C–(RuO₄·H)*), at about 10^-7 s⁻¹. On SiOCH a reaction whose path wasn't found could be faster. Its calculated uptake is at least tenfold faster on Cu(111) by all 3 methods."}}, "run_times": {"about": "Measured hours of all the calculations that this pair draws on, most of which other records share. A card is a GPU.", "programs": ["dft", "dft", "PET-MAD-S 1.6.0", "simple-dftd3 1.7"], "r²SCAN+rVV10": {"core_hours": 1429.27}, "rev-vdW-DF2": {"core_hours": 172.58}, "optB88-vdW": {"core_hours": 261.18}, "HSE06-D3(BJ)": {"core_hours": 0.35, "card_hours": 0.09}, "ωB97M-V": {"core_hours": 1.17, "card_hours": 0.19}, "searches, and other runs": {"core_hours": 356.86, "card_hours": 0.18}}}